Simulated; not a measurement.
{"formula": "Rb3(CO3)F", "space_group": "R-3c", "property": "electronic permittivity and Born charges", "method": {"name": "HSE06 perturbation theory, with the ions held, on the structure from r²SCAN", "program": "dft", "known_error": "In our tests of HSE06 on 19 crystals without moments, the electronic permittivity was typically 2% from the measured one, and at worst 35% too low."}, "notes": ["The indices and the reflectance, at normal incidence, hold well below the gap and above the vibrations, and the polarisability is by Clausius and Mossotti's relation. A single permittivity is a mean over directions, and the single index and the reflectance follow from the mean electronic permittivity. The principal indices are listed lowest first, and the birefringence is their spread.", "Tensors have x along a and y in the plane of a and b, and a Born tensor is that of the atom at its site's listed position, with a row for each direction of the field.", "The structure's stability wasn't tested in HSE06.", "The remaining notes are on the crystal's structure and ground state.", "The gap in r²SCAN is typically 20 to 30% too narrow, by our tests."], "values": {"electronic_permittivity": 2.23, "refractive_index": 1.49, "principal_refractive_indices": [1.441, 1.517, 1.517], "birefringence": 0.076, "reflectance_below_the_gap": 0.039, "electronic_polarisability_Å3_per_formula_unit": 10.4, "electronic_permittivity_tensor": [[2.3, 0, 0], [0, 2.3, 0], [0, 0, 2.08]], "born_charges_e": [{"site": "Rb", "mean": 1.23, "tensor": [[1.3, 0, 0], [0, 1.2, 0.02], [0, 0.07, 1.2]]}, {"site": "C", "mean": 2.03, "tensor": [[3.01, 0, 0], [0, 3.01, 0], [0, 0, 0.07]]}, {"site": "O", "mean": -1.5, "tensor": [[-2.43, 0, 0], [0, -1.22, -0.04], [0, -0.03, -0.84]]}, {"site": "F", "mean": -1.23, "tensor": [[-1.28, 0.01, 0], [-0.01, -1.28, 0], [0, 0, -1.14]]}]}, "structure": {"cell": {"a": 7.809, "c": 17.018}, "sites": [["Rb", "18e", 0.4283, 0, 0.25], ["C", "6a", 0, 0, 0.25], ["O", "18e", 0.8339, 0, 0.25], ["F", "6b", 0, 0, 0]], "relaxed_in": "r²SCAN", "starting_structure": "a measured one from the Crystallography Open Database"}, "ground_state": {"method": "r²SCAN", "program": "dft", "energy_above_hull_meV_per_atom": 6, "magnetic_order": "none"}, "run_times": {"this_property": ["HSE06 single point (16 atoms, 2×2×2 k-mesh): 9 s on 16 vCPUs (AMD EPYC).", "HSE06 DFPT permittivity and Born charges with their ground state (16 atoms, 2×2×2 k-mesh, further k-points of its own for the field's response): 33 s on 16 vCPUs (AMD EPYC).", "Together these used 11 vCPU-minutes."]}}